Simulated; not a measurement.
{"formula": "TeO2", "space_group": "Pbca", "property": "point defect", "of": {"defect": "O vacancy", "site": ["O", "8c", 0.2137, 0.0808, 0.6666]}, "method": {"name": "r²SCAN+rVV10 supercell at one k-point, searched from several starting structures in PBEsol, corrected for its size, and set against HSE06's band edges", "program": "VASP 6.6.1, with our DFT code for the band edges and the permittivity, and pydefect 0.10.1 for the correction", "known_error": "Seven anion vacancies' levels were 0.6 eV from measured ones on average; formation energies were 0.5 eV off for Schottky and Frenkel pairs, nearly all in halides, and a like calculation of neutral oxygen vacancies was 0.8 eV off."}, "notes": ["The remaining notes are on the crystal's structure and ground state.", "A real form can lie above another if it is made at high pressure or temperature. DFT can also misrank two forms, as r²SCAN puts rutile above anatase, and hcp Co above bcc.", "The gap in r²SCAN+rVV10 is typically 20 to 30% too narrow, by our tests."], "caution": "Some of these results are doubtful; see the notes after them.", "values": {"host_band_gap_eV": 3.29, "stable_charges": [2, 0], "further_charges_may_be_stable": true, "transition_levels": [{"charges": "+2/0", "above_valence_band_eV": 1.53, "below_conduction_band_eV": 1.76}], "formation_energy_with_fermi_level_at_valence_band_top_eV": {"+2": -1.79, "+1": -0.12, "0": 1.27}, "formation_energy_with_fermi_level_in_mid_gap_eV": 1.27, "growth_for_these_energies": {"favours_the_defect": "most", "chemical_potentials_from_elements_at_0_K_eV": {"O": -1.67}, "in_equilibrium_with": ["elemental Te"]}, "opposite_growth": {"chemical_potentials_from_elements_at_0_K_eV": {"O": -1.1}, "in_equilibrium_with": ["O₂ gas at 1000 K and 1 bar"], "adds_to_formation_energy_eV": 0.57}, "capture_of_a_carrier": {"charge_before": 1, "captures": "hole", "zero_phonon_line_eV": 1.66, "relaxation_energy_eV": 1.43, "mean_phonon_energy_meV": 30, "huang_rhys_factor": 47.6, "classical_barrier_to_nonradiative_capture_eV": 0.01, "emission_peak_if_radiative_eV": null, "emission_width_at_300_K_eV": null}}, "structure": {"cell": {"a": 5.359, "b": 5.61, "c": 12.159}, "sites": [["Te", "8c", 0.0205, 0.123, 0.1177], ["O", "8c", 0.139, 0.1697, 0.9715], ["O", "8c", 0.2137, 0.0808, 0.6666]], "relaxed_in": "r²SCAN+rVV10", "starting_structure": "a measured one from the Crystallography Open Database"}, "ground_state": {"method": "r²SCAN+rVV10", "program": "our DFT code", "energy_above_hull_meV_per_atom": 7, "magnetic_order": "none"}, "notes_on_the_results": {"notes": ["Charges from +2 to 0 were calculated, in a supercell of 96 atoms whose images lie 11.2 Å apart. There, at one mean-value k-point, away from Γ, VASP relaxed eight defect structures with PBEsol, and then, with r²SCAN+rVV10, the best at each charge that the defect held. A relaxation stops, often at its first step in the second functional, once it is predicted to gain under 4 meV more in the first or 8 meV in the second, and that gain is counted. One that runs out of steps may have up to 50 meV left. The size correction (after Kumagai and Oba) uses a static permittivity of 8 to 23 by axis. Of two sites it is on the one that is lowest at a charge of +2, by 0.18 eV in PBEsol. Its other charges were started only there, and on another site its levels may differ.", "Aligned by the mean electrostatic potential, HSE06's valence-band top lies 0.47 eV below r²SCAN+rVV10's, and its conduction-band bottom 0.28 eV above r²SCAN+rVV10's, whose gap is 2.55 eV with the supercell's settings. These values leave out spin–orbit coupling, which narrows the ground state's gap by 0.07 eV. Unless it is said below, a deep level stays put while those edges move, so its depth changes by that edge's shift.", "The level (+2/0) takes more than one electron at once (negative U), and there the charge +1 lies 0.13 eV higher.", "At a charge of +2, its 2 nearest Te (at first 1.92 to 2.05 Å away) move by 0.2 to 0.4 Å outwards. At a charge of 0, its 2 nearest Te (at first 1.92 to 2.05 Å away) move by 0.1 to 0.3 Å inwards.", "At a charge of +1 the defect can capture a hole from the valence-band top, which frees 1.66 eV. The atoms then move, by 6.4 amu^½ Å in mass-weighted distance, and give 1.43 eV to phonons, so the emission peaks at 0.23 eV. Of that relaxation, 0.23 eV is the correction for the cell's size, mostly for the ions' polarisation beyond it. The motion and its forces are only those within the cell. By the forces that set off that motion, the phonons' mean energy is 30 meV, and so the Huang–Rhys factor is 48. That makes the band 0.49 eV wide at half its height in the cold, and 0.68 eV at 300 K. The two states' parabolas cross 0.01 eV up, which is the classical barrier to capture without light. Any error in HSE06's gap passes into these energies. This capture is at the level (+2/+1), 1.66 eV above the valence-band top and 1.63 eV below the conduction-band bottom. That isn't among the levels above, since the state at a charge of +1 misses being stable by 0.13 eV where it comes nearest. In that state, with one unpaired electron and 52% of the atoms' spin on one Te, its 2 nearest Te (at first 1.92 to 2.05 Å away) move about 0.05 Å outwards. Stiff modes rule the phonons' mean energy, so the Huang–Rhys factor is a lower bound. By these energies so much of what the capture frees goes to phonons that it would hardly give light, so its peak and width are only for information. In our tests in GaN, this method's emission peaks were 0.15 to 0.9 eV too low.", "No run was made at a negative charge, since the search stops where PBEsol shows no level of the defect's own for more electrons, so such a state isn't ruled out.", "O₂ is taken as no richer than at 1000 K and 1 bar, and all else is at 0 K. With the Fermi level less than 0.89 eV above the valence-band top its energy is below zero, so it would form until it had pushed the Fermi level back.", "HSE06 often makes so wide a gap too narrow, by a few tenths of an eV or, in the widest, by over 2 eV, so levels may lie further from one edge or both than is given, and one just inside the true gap may be missed. The edges' error also passes into the formation energies of charged states, and of those with a shallow or localised carrier.", "The remaining notes are on the crystal's structure and ground state.", "The crystal lies 7 meV per atom above another structure of this formula, a measured one (COD 1530871) in space group P4_32_12, whose strongest bonds, judged by their lengths, form a three-dimensional network."]}, "run_times": {"this_property": ["Our DFT code, r²SCAN single point, 2 runs (24 atoms): 9 s (24 k-points) and 24 s (100 k-points) on 4 vCPUs (AMD EPYC).", "Our DFT code, r²SCAN single point with band energies (24 atoms, 24 k-points, bands at 70 k-points): 13 s on 16 vCPUs (AMD EPYC).", "Our DFT code, r²SCAN single point with band energies, 2 runs (24 atoms): 12 s (24 k-points, bands at 12 k-points) and 24 s (64 k-points, bands at 4 k-points) on 4 vCPUs (AMD EPYC).", "Our DFT code, HSE06 single point with band energies (24 atoms, 24 k-points, bands at 1 k-point): 91 s on 16 vCPUs (AMD EPYC).", "Our DFT code, r²SCAN DFPT Γ-point phonons, permittivity and Born charges with their ground state (24 atoms, 48 k-points, further k-points of its own for the field's response): 84 s on 16 vCPUs (AMD EPYC).", "pydefect, finite-size charge corrections, 9 runs: 2 to 3 s each on 4 vCPUs (AMD EPYC), summing to 22 s.", "Its runs, timed or not, include those on the perfect crystal, and any on an element, but not those behind its hull of competing phases."]}}